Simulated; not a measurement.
{"formula": "SrSiN2", "space_group": "P2_1/c", "property": "point defect", "of": {"defect": "Fe on Sr's site"}, "method": {"name": "r²SCAN supercell at one k-point, searched from several starting structures in PBEsol, corrected for its size, and set against HSE06's band edges", "program": "VASP 6.6.1, with our DFT code for the band edges and the permittivity, and pydefect 0.10.1 for the correction", "known_error": "Twenty-nine levels of Ti to Cu, nearly all in tetrahedral semiconductors, were 0.2 eV from measured ones on average, but both in gaps of over 3.5 eV were 0.8 too high; formation energies were 0.5 eV off for Schottky and Frenkel pairs, nearly all in halides, and a like calculation of neutral oxygen vacancies was 0.8 eV off."}, "notes": ["Charges from +4 to −4 were calculated, in a supercell of 64 atoms whose images lie 9.6 Å apart. There, at one mean-value k-point, away from Γ, VASP relaxed 46 defect structures with PBEsol, and then, with r²SCAN, the best at each charge that the defect held. A relaxation stops, often at its first step in the second functional, once it is predicted to gain under 4 meV more in the first or 8 meV in the second, and that gain is counted. One that runs out of steps may have up to 50 meV left. The size correction (after Kumagai and Oba) uses a static permittivity of 13.7 to 16.0 by axis.", "Where Fe has a partly filled d or f shell, its levels are less sure, since r²SCAN misplaces such a shell.", "N₂ is taken as no richer than at 1000 K and 1 bar, and all else is at 0 K.", "The remaining notes are on the crystal's structure and ground state.", "The gap in r²SCAN is typically 20 to 30% too narrow, by our tests."], "caution": "Some of these results are doubtful; see the notes after them.", "structure": {"cell": {"a": 5.995, "b": 7.273, "c": 5.509, "beta": 113.49}, "sites": [["Sr", "4e", 0.1617, 0.0707, 0.3241], ["Si", "4e", 0.3926, 0.6413, 0.4343], ["N", "4e", 0.2819, 0.7274, 0.1188], ["N", "4e", 0.2932, 0.0899, 0.9162]], "relaxed_in": "r²SCAN", "starting_structure": "a measured one from the Crystallography Open Database"}, "values": {"host_band_gap_eV": 4.08, "stable_charges": [1, 0, -1, -3], "transition_levels": [{"charges": "+1/0", "above_valence_band_eV": 0.48, "below_conduction_band_eV": 3.6}, {"charges": "0/-1", "above_valence_band_eV": 2.39, "below_conduction_band_eV": 1.68}, {"charges": "-1/-3", "above_valence_band_eV": 3.7, "below_conduction_band_eV": 0.37}], "formation_energy_with_fermi_level_at_valence_band_top_eV": {"+3": 3.24, "+1": 2.29, "0": 2.77, "-1": 5.16, "-2": 9.26, "-3": 12.56, "-4": 17.03}, "formation_energy_with_fermi_level_in_mid_gap_eV": 2.77, "growth_for_these_energies": {"favours_the_defect": "most", "chemical_potentials_from_elements_at_0_K_eV": {"Fe": 0.0, "Sr": -1.63}, "in_equilibrium_with": ["elemental Fe", "N₂ gas at 1000 K and 1 bar", "solid Sr₂Si₅N₈ from the Materials Project"]}, "unpaired_electrons": {"+1": 5, "0": 4, "-1": 3, "-3": 1}, "capture_of_a_carrier": {"charge_before": -1, "captures": "hole", "zero_phonon_line_eV": 2.39, "relaxation_energy_eV": 0.89, "mean_phonon_energy_meV": 50, "huang_rhys_factor": 18.0, "classical_barrier_to_nonradiative_capture_eV": 0.63, "emission_peak_if_radiative_eV": 1.5, "emission_width_at_300_K_eV": 0.57}}, "ground_state": {"method": "r²SCAN", "program": "our DFT code", "energy_above_hull_meV_per_atom": 0, "magnetic_order": "none"}, "notes_on_the_results": {"notes": ["Aligned by the mean electrostatic potential, HSE06's valence-band top lies 0.58 eV below r²SCAN's, and its conduction-band bottom 0.09 eV above r²SCAN's, whose gap is 3.41 eV with the supercell's settings. Unless it is said below, a deep level stays put while those edges move, so its depth changes by that edge's shift.", "The level (−1/−3) takes more than one electron at once (negative U), and there the charge −2 lies 0.39 eV higher.", "At a charge of 0, with four unpaired electrons and 93% of the atoms' spin on one Fe, it has 4 N at 2.09 to 3.02 Å, where Sr had 7 N at 2.58 to 3.04 Å and 1 Si at 3.09 Å (of which 1 Si is now 3.69 Å away and 3 N are now 3.37 to 3.78 Å away), and lies 0.6 Å off the site. At a charge of −1, with three unpaired electrons and 97% of the atoms' spin on one Fe, it has 5 N at 2.09 to 3.17 Å, where Sr had 7 N at 2.58 to 3.04 Å and 1 Si at 3.09 Å (of which 1 Si is now 3.82 Å away and 2 N are now 3.50 to 3.96 Å away), and lies 0.7 Å off the site. At a charge of +1, with five unpaired electrons and 84% of the atoms' spin on one Fe, it has 4 N at 1.99 to 3.17 Å, where Sr had 7 N at 2.58 to 3.04 Å and 1 Si at 3.09 Å (of which 1 Si is now 3.81 Å away and 3 N are now 3.37 to 3.92 Å away), and lies 0.8 Å off the site, and one N atom has moved 0.8 Å towards the defect's site. At a charge of −3, with one unpaired electron and 90% of the atoms' spin on one Fe, it has 3 N at 2.03 to 2.28 Å and 2 Si at 2.29 to 2.43 Å, where Sr had 7 N at 2.58 to 3.04 Å and 1 Si at 3.09 Å (of which 1 Si is now 4.28 Å away and 4 N are now 3.36 to 4.53 Å away), and lies 1.2 Å off the site, and one Si atom has moved 1.0 Å towards the defect's site.", "At a charge of −1 the defect can capture a hole from the valence-band top, which frees 2.39 eV. The atoms then move, by 3.3 amu^½ Å in mass-weighted distance, and give 0.89 eV to phonons, so the emission peaks at 1.50 eV. Of that relaxation, 0.31 eV is the correction for the cell's size, mostly for the ions' polarisation beyond it. The motion and its forces are only those within the cell. By the forces that set off that motion, the phonons' mean energy is 50 meV, and so the Huang–Rhys factor is 18. That makes the band 0.49 eV wide at half its height in the cold, and 0.57 eV at 300 K. The two states' parabolas cross 0.63 eV up, which is the classical barrier to capture without light. Any error in HSE06's gap passes into these energies. Stiff modes rule the phonons' mean energy, so the Huang–Rhys factor is a lower bound. This isn't the light of a transition within Fe's own d or f shells, which wasn't calculated. In our tests in GaN, this method's emission peaks were 0.15 to 0.9 eV too low.", "With the Fermi level at the valence-band top, the formation energy is 3.34 eV at a charge of +2. By these runs that charge is never stable, and in a larger cell the defect may not keep it.", "At a charge of +3, where it isn't stable, the last carriers may be the band's own, which only so small a cell holds near the defect. The size correction reaches 2.2 eV, so the energy at a charge of −4 is less sure. The level (+1/0) lies inside r²SCAN's own valence band, and would leave the gap if it moved with that edge to HSE06's. An electron that might trap itself beside it wasn't sought. Places off the site weren't searched at a charge of 0, and so small an ion may lie lower at one. Only the nearest neighbours are listed, so longer bonds may be left out. HSE06 often makes so wide a gap too narrow, by a few tenths of an eV or, in the widest, by over 2 eV, so levels may lie further from one edge or both than is given, and one just inside the true gap may be missed. The edges' error also passes into the formation energies of charged states, and of those with a shallow or localised carrier."]}, "run_times": {"this_property": ["Our DFT code, r²SCAN single point (16 atoms, 48 k-points): 7 s on 4 vCPUs (AMD EPYC).", "Our DFT code, HSE06 single point with band energies (16 atoms, 24 k-points, bands at 3 k-points): 47 s on 16 vCPUs (AMD EPYC).", "Our DFT code, r²SCAN single point with band energies (16 atoms, 90 k-points, bands at 4 k-points): 13 s on 4 vCPUs (AMD EPYC).", "Our DFT code, r²SCAN DFPT Γ-point phonons, permittivity and Born charges with their ground state (16 atoms, 48 k-points, further k-points of its own for the field's response): 28 s on 16 vCPUs (AMD EPYC).", "pydefect, finite-size charge corrections, 56 runs: 2 to 4 s each on 4 vCPUs, summing to 2.5 min.", "Its runs, timed or not, include those on the perfect crystal, and any on an element, but not those behind its hull of competing phases."]}}